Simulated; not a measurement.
{"formula": "Rb3Li2TiF9", "space_group": "P-3m1", "property": "band gap", "method": {"name": "HSE06, without phonons or spin–orbit coupling, but for the values that name the coupling", "program": "dft", "known_error": "We have no test on such crystals, and in our tests on other compounds of early transition metals HSE06 was usually wider than the measured gap, mostly an edge of absorption, by 0.4 to 1.0 eV."}, "structure": {"cell": {"a": 5.876, "c": 7.453}, "sites": [["Rb", "1a", 0, 0, 0], ["Rb", "2d", "1/3", "2/3", 0.3094], ["Li", "2d", "1/3", "2/3", 0.9035], ["Ti", "1b", 0, 0, 0.5], ["F", "3e", 0.5, 0, 0], ["F", "6i", 0.1506, 0.8494, 0.6447]], "relaxed_in": "r²SCAN", "starting_structure": "a calculated one from the Alexandria database"}, "values": {"band_gap_eV": 5.56, "gap_type": "direct", "valence_top_at": "Γ", "conduction_bottom_at": "Γ", "least_direct_gap_eV": 5.56, "band_gap_with_spin_orbit_eV": 5.55}, "ground_state": {"method": "r²SCAN", "program": "dft", "energy_above_hull_meV_per_atom": 22, "band_gap_eV": 3.92, "magnetic_order": "none"}, "notes_on_the_results": {"notes": ["The valence bands are as high at A, to within 0.01 eV.", "The gap with spin–orbit coupling is HSE06's, less the 0.01 eV that the coupling takes from the gap in r²SCAN on this structure."]}, "run_times": {"this_property": ["HSE06 single point with band energies (15 atoms, 36 k-points, bands at 4 k-points): 27 s on 16 vCPUs (Intel Xeon).", "r²SCAN+SOC single point with band energies (15 atoms, 48 k-points, with a search for the band edges over many further k-points): 9 s on 16 vCPUs (Intel Xeon).", "Together these used 9.6 vCPU-minutes.", "Of these, the runs added for a study of the band edges with spin–orbit coupling (methods run: r²SCAN+SOC) used 2.4 vCPU-minutes.", "A calculation may also rest on runs that weren't added for it."]}}